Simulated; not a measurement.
{"formula": "CdTe", "space_group": "P6_422", "property": "point defect", "of": {"defect": "Te on Cd's site"}, "method": {"name": "r²SCAN+rVV10 supercell at one k-point, searched from several starting structures in PBEsol, corrected for its size, and set against HSE06's band edges", "program": "VASP 6.6.1, with our DFT code for the band edges and the permittivity, and pydefect 0.10.1 for the correction"}, "notes": ["Charges from +4 to −2 were calculated, in a supercell of 54 atoms whose images lie 13.0 Å apart. There, at one mean-value k-point, away from Γ, VASP relaxed 27 defect structures with PBEsol, and then, with r²SCAN+rVV10, the best at each charge that the defect held. A relaxation stops, often at its first step in the second functional, once it is predicted to gain under 4 meV more in the first or 8 meV in the second, and that gain is counted. One that runs out of steps may have up to 50 meV left. The size correction (after Kumagai and Oba) uses a static permittivity of 17.2 to 17.9 by axis.", "The remaining notes are on the crystal's structure and ground state.", "A real form can lie above another if it is made at high pressure or temperature. DFT can also misrank two forms, as r²SCAN puts rutile above anatase, and hcp Co above bcc.", "Without spin–orbit coupling, a narrow gap in r²SCAN+rVV10 of a compound of Sb, Te, Hg or Tl can be too wide as well as too narrow."], "caution": "Some of these results are doubtful; see the notes after them.", "values": {"host_band_gap_eV": 0.92, "stable_charges": null, "transition_levels": [{"charges": "+2/+1", "above_valence_band_eV": null, "below_conduction_band_eV": null}, {"charges": "+1/0", "above_valence_band_eV": null, "below_conduction_band_eV": null}, {"charges": "0/-1", "above_valence_band_eV": 0.91, "below_conduction_band_eV": 0.01}], "formation_energy_with_fermi_level_at_valence_band_top_eV": {"+2": 0.69, "+1": null, "0": 1.29, "-1": 2.2, "-2": 3.29}, "formation_energy_with_fermi_level_in_mid_gap_eV": null, "growth_for_these_energies": {"favours_the_defect": "most", "chemical_potentials_from_elements_at_0_K_eV": {"Te": -0.03, "Cd": -0.86}, "in_equilibrium_with": ["solid CdTe₂ (structure by analogy)"]}, "opposite_growth": {"chemical_potentials_from_elements_at_0_K_eV": {"Te": -0.89, "Cd": 0.0}, "in_equilibrium_with": ["elemental Cd"], "adds_to_formation_energy_eV": 1.73}, "unpaired_electrons": {"+2": 0, "+1": 1, "0": 0, "-1": 1}}, "structure": {"cell": {"a": 4.526, "c": 10.426}, "sites": [["Cd", "3c", 0.5, 0, 0], ["Te", "3d", 0.5, 0, 0.5]], "relaxed_in": "r²SCAN+rVV10", "starting_structure": "a calculated one from the Materials Project"}, "ground_state": {"method": "r²SCAN+rVV10", "program": "our DFT code", "energy_above_hull_meV_per_atom": 72, "magnetic_order": "none"}, "notes_on_the_results": {"notes": ["Aligned by the mean electrostatic potential, HSE06's valence-band top lies 0.20 eV below r²SCAN+rVV10's, and its conduction-band bottom 0.10 eV above r²SCAN+rVV10's, whose gap is 0.62 eV with the supercell's settings. These values leave out spin–orbit coupling, which narrows the ground state's gap by 0.09 eV. Unless it is said below, a deep level stays put while those edges move, so its depth changes by that edge's shift.", "The charges' crossing (+2/0) lies 0.30 eV above the valence-band top.", "At a charge of +2, it has 5 Te at 2.92 to 3.55 Å, where Cd had 4 Te at 2.85 Å, and lies 0.6 Å off the site. At a charge of 0, it has 3 Te at 2.79 to 3.12 Å, where Cd had 4 Te at 2.85 Å (of which 1 Te is now 3.49 Å away), and lies 0.6 Å off the site. At a charge of −1, with one unpaired electron and 51% of the atoms' spin on one Te, it has 5 Te at 2.93 to 3.51 Å and 1 Cd at 3.03 Å, where Cd had 4 Te at 2.85 Å, and lies 1.2 Å off the site. At a charge of +1 the defect has the localised electron. 31% of its orbital is on one Te, with 24% on another Te nearby. The first Te's 4 bonds to Te, of 2.92 to 3.06 Å, change by between −0.10 and +0.36 Å. The Te moves 0.24 Å relative to those neighbours.", "Not every starting structure settled in the search for a distortion that traps an electron at a charge of +2, so a lower state at a charge of +1 may have been missed.", "At a charge of +1 the electron is loosely trapped. In our tests such ones came out up to 1.1 eV deeper than in HSE06, so that charge's energy and levels aren't settled. That charge may be the lowest in mid-gap, so the energy there isn't settled.", "These numbers aren't settled, and are only for information. The charges that came out stable are +2, +1, 0 and −1. With the Fermi level at the valence-band top, the formation energy came out at 0.79 eV at a charge of +1. A localised carrier's energy is from an orbital of the distorted cell without it, and moves with its band edge from r²SCAN to HSE06. Counted from the valence-band top, the runs put the level (+2/+1) at 0.10 eV and the level (+1/0) at 0.49 eV. In mid-gap the formation energy came out at 1.25 eV.", "At a charge of −2, where it isn't stable, the last carriers may be the band's own, which only so small a cell holds near the defect. The level (0/−1) lies inside r²SCAN's own conduction band, and would leave the gap if it moved with that edge to HSE06's. The level (0/−1) lies so near the conduction-band bottom that the charge −1 may not be stable. Only the nearest neighbours are listed, so longer bonds may be left out.", "The remaining notes are on the crystal's structure and ground state.", "The crystal's relaxation began in space group P3_121 with 6 atoms in the primitive cell, and ended within 0.03 Å of the higher symmetry of space group P6_422.", "The crystal lies 72 meV per atom above another structure of this formula, a measured one (COD 9008840) in space group F-43m."], "on_the_method": {"known_error": "This sort of defect wasn't checked systematically, but donors' levels deeper than 0.1 eV were 0.4 eV from measured ones on average, and anion vacancies' 0.6 eV; formation energies were 0.5 eV off for Schottky and Frenkel pairs, nearly all in halides, and a like calculation of neutral oxygen vacancies was 0.8 eV off."}}, "run_times": {"this_property": ["Our DFT code, r²SCAN single point, 2 runs (6 atoms): 9 s (75 k-points) and 12 s (243 k-points) on 4 vCPUs (AMD EPYC).", "Our DFT code, r²SCAN single point with band energies, 2 runs (6 atoms, 144 k-points): 11 s (bands at 6 k-points) and 19 s (bands at 70 k-points) on 4 vCPUs (AMD EPYC).", "Our DFT code, HSE06 single point with band energies (6 atoms, 72 k-points, bands at 1 k-point): 45 s on 16 vCPUs (AMD EPYC).", "Our DFT code, r²SCAN single point with band energies (6 atoms, 144 k-points, bands at 4 k-points): 11 s on 4 vCPUs (AMD EPYC).", "Our DFT code, r²SCAN DFPT Γ-point phonons, permittivity and Born charges with their ground state (6 atoms, 144 k-points, further k-points of its own for the field's response): 56 s on 16 vCPUs (AMD EPYC).", "pydefect, finite-size charge corrections, 28 runs: 2 to 4 s each on 4 vCPUs (AMD EPYC), summing to 67 s.", "Its runs, timed or not, include those on the perfect crystal, and any on an element, but not those behind its hull of competing phases."]}}